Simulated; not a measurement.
{"formula": "CaPd8Pt4", "space_group": "I4/mmm", "property": "plasma frequency and Fermi velocity", "method": {"name": "r²SCAN", "program": "The DFT code and BoltzTraP2 26.3.1", "known_error": "In our tests on 28 metals, its plasma frequencies missed the measured ones by 13% in the median and were mostly too high, most of all in the magnets Fe and FeSn, at 1.7 and 2.6 times the measured."}, "notes": ["BoltzTraP2 interpolated the bands from 1570 irreducible k-points. The sums over the Fermi surface are at 300 K, without spin–orbit coupling. The plasma frequency is Drude's, unscreened. All electrons are taken to have one mean free path λ, which isn't calculated. Correlations that make electrons heavier are left out."], "values": {"plasma_frequency_eV": 3.75, "rms_fermi_velocity_1e5_m_per_s": 2.8, "resistivity_times_mean_free_path_1e-16_ohm_m2": 11.3, "lowest_plasma_frequency_eV": 3.26, "highest_plasma_frequency_eV": 4.57, "resistivity_times_mean_free_path_along_best_axis_1e-16_ohm_m2": 7.74, "resistivity_times_mean_free_path_along_worst_axis_1e-16_ohm_m2": 14.7}, "structure": {"cell": {"a": 9.047, "c": 5.264}, "sites": [["Ca", "2a", 0, 0, 0], ["Pd", "8i", 0.3487, 0, 0], ["Pd", "8j", 0.2804, 0.5, 0], ["Pt", "8f", 0.25, 0.25, 0.25]], "relaxed_in": "r²SCAN", "starting_structure": "a calculated one from the Alexandria database"}, "ground_state": {"method": "r²SCAN", "program": "dft", "energy_above_hull_meV_per_atom": 48, "magnetic_order": "none"}, "notes_on_the_results": {"notes": ["The plasma frequency is 3.26 eV in the ab plane and 4.57 along c, with a root mean square of 3.75. On their own k-mesh, these sums have 1.14 states per eV and atom at the Fermi level.", "The resistivity times λ is 14.7 × 10⁻¹⁶ Ω m² in the ab plane and 7.74 along c, with a harmonic mean of 11.3."]}, "run_times": {"this_property": ["r²SCAN single point with band energies (13 atoms, 256 k-points, bands at 46 k-points): 60 s on 4 vCPUs (Intel Xeon).", "r²SCAN single point with band energies, 10 runs (13 atoms, 256 k-points): from 12 s (bands at 236 k-points) to 73 s (bands at 523 k-points) on 16 vCPUs, summing to 4.2 min.", "BoltzTraP2, band interpolation and Boltzmann transport, 5 runs (13 atoms, 10 bands): from 3 s (46 irreducible k-points) to 20 s (1,570 irreducible k-points) on 4 vCPUs (AMD EPYC), summing to 41 s.", "Together these used 75 vCPU-minutes."]}}